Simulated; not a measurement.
{"material": "ErH₂ on c-BN(110)", "family": "contacts to nitride semiconductors", "design": {"semiconductor": "c-BN", "face": "(110)", "contact": "ErH2"}, "name": "ErH₂ on c-BN(110)", "semiconductor": "c-BN", "semiconductor_face": "(110)", "contact": "ErH2", "contact_structure": "relaxed from COD 9009012", "contact_space_group": "Fm-3m", "spin": "none, so any magnetic order is left out", "terminating_element": null, "segregated_element": null, "method": "Periodic cells of alternating semiconductor and contact, each with two interfaces and its own orientation of the contact, which takes the strain. The learned potential PET-MAD chose each cell's endings and arrangement. Our DFT code then relaxed all but the semiconductor's middle in r²SCAN (PAW, 480 eV). A barrier joins r²SCAN's Fermi level to the bulk's HSE06 band edges through the electrostatic potential in that middle, with spin–orbit coupling in the valence edge. It and the interface energy are means of the cell's two interfaces. The interface energy is against the bulk semiconductor and the strained contact, whose strain energy is the learned potential's, at the chemical potentials given, which are in the middle of any range that is left free, and against the pure element for any added atoms. That with no reservoir has each cell at the potentials that favour it least, of those that the two crystals allow. A relaxation has settled once its forces are under 0.12 eV/Å and the next step promises under 0.03 eV, or once they are under 0.35 eV/Å and two steps have gained under 0.03 eV.", "check_against_measurements": {"summary": "This method failed its comparison with measurements on such contacts. Against published electron barriers of 13 contacts on GaN and AlN, it was 1.16 eV off (root mean square), though studies of n-type and p-type layers differ by more than that among themselves. Within one study, the difference between two contacts was 1.00 eV off, which is worse than the 0.42 eV of predicting none. AlGaN₂, BN, most compounds and interface energies are unchecked. That comparison came before the search was made to favour stoichiometric faces, and a rerun of most of its cases was still worse than predicting none. The calculated gaps of GaN and AlN are 3.15 and 5.61 eV, against a measured 3.43 (Liu et al., MRS Proceedings) and 6.02 (Physical Review B 82, 075208, 2010). So these values are this method's, and aren't known to be a real contact's.", "properties": {}}, "known_limit": "Where our DFT code holds a lanthanide's 4f shell in the core, it uses pslibrary's PAW files with an added f projector. That projector was set by agreement with VASP, so a repeat in VASP isn't wholly independent.", "notes": ["the 4f electrons of Er are held in the core, as for a trivalent atom", "every interface is clean and at 0 K; the search lets the outer 3 to 4 Å of each crystal mix, which for a reactive metal can take up most or all of the contact, as that may be only 11 Å thick", "the search is short and can miss the lowest arrangement, and the barriers have no image lowering or band bending", "the k-mesh is shifted to leave out the zone's centre, so states at a band's very edge aren't sampled; a negative barrier means that the Fermi level lies in the band, and its size is rough", "VASP supplied the band edges' small steps from the k-mesh to the true extrema, and the spin–orbit shift", "the learned potential was given Y in place of Er", "in choosing the cells, any more or less N than a stoichiometric face has was priced at whichever end of the semiconductor's range of chemical potentials favours it least"], "caution": "Some of these results are doubtful; see the notes after them.", "electron_barrier_eV": 2.74, "hole_barrier_eV": 3.04, "hse06_band_gap_eV": 5.78, "interface_energy_J_per_m2": 2.83, "interface_energy_with_no_reservoir_J_per_m2": 3.16, "values_are": "means over the cells", "cells_without_a_result": 0, "barrier_standard_error_eV": 0.53, "barrier_standard_error_is": "from these cells' scatter", "chemical_potentials_against_the_elements_eV": {"B": -1.32, "N": -1.32, "Er": -1.21, "H": -0.61}, "cells": [{"contact_face": "(110)", "contact_strains_percent": [0.2, 0.2], "area_angstrom2": 36.9, "formula": "H31B64Er14N64", "electron_barrier_eV": 2.03, "hole_barrier_eV": 3.75, "interface_energy_J_per_m2": 3.05, "k_mesh": [4, 4, 1], "largest_force_eV_per_angstrom": 0.625, "relaxation_settled": false, "thickest_mixed_layer_angstrom": 0.0, "contact_atoms": 45, "contact_atoms_over_3.6_angstrom_from_the_semiconductors": 30, "structure_from_the_learned_potential": {"lattice_angstrom": [[5.11, 3.613, 0.0], [-5.11, 3.613, 0.0], [1.276, -1.955, 35.045]], "species": ["H", "H", "H", "H", "Er", "Er", "H", "H", "H", "H", "H", "Er", "Er", "H", "B", "N", "N", "N", "N", "B", "B", "B", "N", "B", "B", "N", "N", "N", "B", "B", "N", "B", "N", "N", "N", "B", "B", "B", "B", "N", "B", "B", "N", "N", "B", "N", "B", "N", "N", "N", "B", "B", "B", "N", "N", "N", "N", "N", "B", "B", "B", "B", "N", "N", "N", "N", "B", "B", "B", "B", "N", "N", "N", "N", "B", "B", "B", "B", "N", "N", "N", "N", "B", "B", "B", "B", "N", "N", "N", "N", "B", "B", "B", "B", "N", "N", "N", "N", "B", "B", "B", "B", "B", "B", "B", "B", "N", "N", "N", "N", "B", "B", "B", "B", "N", "N", "N", "N", "B", "B", "B", "B", "N", "N", "N", "N", "B", "B", "B", "B", "N", "N", "N", "N", "B", "B", "B", "B", "N", "N", "N", "N", "Er", "Er", "H", "H", "H", "H", "H", "Er", "Er", "H", "H", "H", "H", "Er", "Er", "H", "H", "H", "H", "Er", "Er", "H", "H", "H", "H", "Er", "Er", "H", "H", "H", "H"], "cartesian_positions_angstrom": [[0.132, 6.763, -13.851], [2.431, 3.15, -13.847], [-2.551, 3.183, -13.784], [0.004, 3.182, -13.789], [-1.27, 1.324, -13.725], [-1.27, 5.01, -13.707], [2.281, 5.081, -12.28], [3.841, 3.183, -12.28], [0.284, 1.467, -12.276], [-2.637, 4.834, -12.021], [0.09, 4.828, -12.018], [1.496, 3.162, -11.753], [-4.038, 3.158, -11.754], [-1.28, 1.066, -10.592], [-1.272, 1.817, -9.643], [0.053, 2.663, -9.614], [-2.597, 2.665, -9.613], [2.56, 2.611, -9.601], [0.004, 6.218, -9.6], [-1.274, 5.564, -9.328], [1.278, 1.952, -9.31], [1.289, 5.564, -9.309], [-1.271, 4.462, -8.346], [0.006, 3.58, -8.326], [-2.552, 3.586, -8.326], [3.832, 4.501, -8.317], [-3.832, 4.478, -8.316], [1.284, 4.474, -8.316], [2.577, 3.615, -8.287], [-0.016, 0.008, -8.29], [0.001, 2.696, -7.032], [-1.275, 1.793, -7.016], [2.562, 2.696, -7.02], [-2.552, 2.697, -7.031], [0.001, 6.314, -7.022], [-1.272, 5.413, -6.991], [1.277, 1.806, -6.983], [1.283, 5.418, -6.984], [-0.002, 3.6, -5.743], [-1.277, 0.895, -5.742], [-2.55, 3.601, -5.739], [-0.008, -0.005, -5.73], [-1.276, 4.505, -5.747], [1.276, 0.89, -5.745], [2.567, 3.605, -5.729], [1.282, 4.5, -5.746], [-1.274, 1.802, -4.463], [-0.002, 2.706, -4.474], [-2.55, 2.703, -4.472], [-0.004, 6.32, -4.471], [-1.278, 5.42, -4.457], [1.28, 1.808, -4.458], [1.278, 5.42, -4.46], [2.557, 2.708, -4.469], [1.278, 4.517, -3.194], [-1.278, 4.517, -3.194], [-1.278, 0.903, -3.194], [1.278, 0.903, -3.194], [-2.555, 3.613, -3.194], [0.0, 0.0, -3.194], [0.0, 3.613, -3.194], [2.555, 3.613, -3.194], [-2.555, 2.71, -1.916], [0.0, 6.323, -1.916], [0.0, 2.71, -1.916], [2.555, 2.71, -1.916], [-1.278, 5.42, -1.916], [1.278, 1.807, -1.916], [1.278, 5.42, -1.916], [-1.278, 1.807, -1.916], [-1.278, 4.517, -0.639], [1.278, 0.903, -0.639], [1.278, 4.517, -0.639], [-1.278, 0.903, -0.639], [-5.11, 3.613, -0.639], [2.555, 3.613, -0.639], [-2.555, 3.613, -0.639], [0.0, 3.613, -0.639], [0.0, 6.323, 0.639], [2.555, 2.71, 0.639], [-2.555, 2.71, 0.639], [0.0, 2.71, 0.639], [1.278, 1.807, 0.639], [-1.278, 1.807, 0.639], [-1.278, 5.42, 0.639], [1.278, 5.42, 0.639], [1.278, 0.903, 1.916], [-1.278, 0.903, 1.916], [-1.278, 4.517, 1.916], [1.278, 4.517, 1.916], [2.555, 3.613, 1.916], [0.0, 3.613, 1.916], [-5.11, 3.613, 1.916], [-2.555, 3.613, 1.916], [2.555, 2.71, 3.194], [0.0, 2.71, 3.194], [0.0, 6.323, 3.194], [-2.555, 2.71, 3.194], [-1.278, 1.807, 3.194], [1.278, 5.42, 3.194], [1.278, 1.807, 3.194], [-1.278, 5.42, 3.194], [2.558, 3.609, 4.449], [0.005, 3.607, 4.453], [-2.553, 3.61, 4.451], [0.002, -0.01, 4.454], [-1.273, 4.503, 4.47], [1.275, 0.891, 4.472], [1.28, 4.506, 4.475], [-1.272, 0.888, 4.468], [1.278, 1.793, 5.725], [-1.268, 5.406, 5.726], [1.273, 5.411, 5.726], [-1.269, 1.792, 5.722], [2.557, 2.685, 5.735], [-2.554, 2.685, 5.738], [0.005, 2.688, 5.741], [0.002, 6.307, 5.747], [-2.552, 3.601, 6.967], [2.556, 3.597, 6.969], [0.007, -0.017, 6.98], [0.006, 3.595, 6.976], [1.277, 0.878, 7.022], [1.276, 4.493, 7.024], [-1.268, 4.491, 7.032], [-1.269, 0.875, 7.026], [1.282, 1.778, 8.291], [-1.273, 1.774, 8.299], [-1.272, 5.392, 8.304], [1.283, 5.39, 8.3], [2.559, 2.64, 8.317], [-2.549, 2.646, 8.315], [0.004, 6.267, 8.35], [0.003, 2.655, 8.356], [2.559, 3.724, 9.304], [-2.543, 3.724, 9.306], [0.006, 0.133, 9.355], [0.007, 3.756, 9.364], [-3.812, 4.4, 9.609], [-1.286, 4.406, 9.616], [3.826, 4.398, 9.616], [1.301, 4.404, 9.616], [-2.714, 4.813, 11.878], [2.725, 4.813, 11.881], [-3.728, 2.887, 12.052], [3.739, 2.889, 12.056], [1.395, 3.113, 12.08], [-1.385, 3.112, 12.085], [0.012, 1.209, 12.287], [0.01, 6.661, 13.74], [0.009, 2.971, 13.743], [1.299, 4.821, 13.773], [-1.284, 4.821, 13.776], [-1.383, 1.204, 13.883], [1.397, 1.204, 13.885], [-2.524, 4.819, 15.689], [2.54, 4.82, 15.69], [1.262, 3.012, 15.654], [-3.848, 3.02, 15.652], [3.86, 3.02, 15.652], [-1.25, 3.01, 15.653], [0.007, 3.015, 17.533], [0.007, 6.627, 17.532], [-1.277, 4.825, 17.548], [-1.277, 1.211, 17.523], [1.289, 4.824, 17.548], [1.289, 1.21, 17.523], [-2.571, 4.822, 19.376], [2.583, 4.822, 19.376], [1.263, 3.024, 19.419], [-3.846, 3.013, 19.421], [3.855, 3.012, 19.422], [-1.253, 3.023, 19.418]]}, "structure_relaxed_in_r2scan": {"lattice_angstrom": [[5.11, 3.613, 0.0], [-5.11, 3.613, 0.0], [1.267, -1.768, 34.467]], "species": ["H", "H", "H", "H", "Er", "Er", "H", "H", "H", "H", "H", "Er", "Er", "H", "B", "N", "N", "N", "N", "B", "B", "B", "N", "B", "B", "N", "N", "N", "B", "B", "N", "B", "N", "N", "N", "B", "B", "B", "B", "N", "B", "B", "N", "N", "B", "N", "B", "N", "N", "N", "B", "B", "B", "N", "N", "N", "N", "N", "B", "B", "B", "B", "N", "N", "N", "N", "B", "B", "B", "B", "N", "N", "N", "N", "B", "B", "B", "B", "N", "N", "N", "N", "B", "B", "B", "B", "N", "N", "N", "N", "B", "B", "B", "B", "N", "N", "N", "N", "B", "B", "B", "B", "B", "B", "B", "B", "N", "N", "N", "N", "B", "B", "B", "B", "N", "N", "N", "N", "B", "B", "B", "B", "N", "N", "N", "N", "B", "B", "B", "B", "N", "N", "N", "N", "B", "B", "B", "B", "N", "N", "N", "N", "Er", "Er", "H", "H", "H", "H", "H", "Er", "Er", "H", "H", "H", "H", "Er", "Er", "H", "H", "H", "H", "Er", "Er", "H", "H", "H", "H", "Er", "Er", "H", "H", "H", "H"], "cartesian_positions_angstrom": [[0.07, 6.674, -13.762], [2.474, 3.05, -13.76], [-2.541, 3.076, -13.645], [-0.024, 3.073, -13.644], [-1.286, 1.196, -13.592], [-1.278, 4.931, -13.587], [2.354, 4.959, -12.048], [3.829, 3.06, -12.177], [0.199, 1.345, -12.062], [-2.641, 4.754, -11.915], [0.076, 4.754, -11.907], [1.444, 3.065, -11.808], [-4.006, 3.063, -11.809], [-1.277, 1.138, -10.573], [-1.278, 1.857, -9.632], [0.043, 2.693, -9.591], [-2.601, 2.693, -9.593], [2.548, 2.673, -9.578], [0.004, 6.285, -9.578], [-1.279, 5.611, -9.37], [1.269, 1.972, -9.335], [1.284, 5.583, -9.338], [-1.282, 4.513, -8.349], [0.004, 3.62, -8.362], [-2.563, 3.613, -8.36], [3.839, 4.532, -8.301], [-3.837, 4.508, -8.306], [1.285, 4.505, -8.308], [2.578, 3.656, -8.321], [-0.015, 0.037, -8.319], [0.005, 2.721, -7.031], [-1.275, 1.815, -7.033], [2.558, 2.72, -7.021], [-2.554, 2.721, -7.025], [-0.002, 6.333, -7.014], [-1.277, 5.433, -7.008], [1.278, 1.823, -7.0], [1.28, 5.439, -7.006], [0.008, 3.613, -5.755], [-1.282, 0.911, -5.743], [-2.554, 3.617, -5.753], [-0.007, 0.009, -5.741], [-1.271, 4.516, -5.754], [1.275, 0.908, -5.746], [2.556, 3.618, -5.743], [1.282, 4.527, -5.751], [-1.277, 1.81, -4.469], [0.002, 2.712, -4.471], [-2.556, 2.712, -4.472], [0.0, 6.323, -4.469], [-1.276, 5.42, -4.47], [1.279, 1.808, -4.467], [1.278, 5.421, -4.467], [2.557, 2.71, -4.468], [1.278, 4.517, -3.194], [-1.278, 4.517, -3.194], [-1.278, 0.903, -3.194], [1.278, 0.903, -3.194], [-2.555, 3.613, -3.194], [0.0, 0.0, -3.194], [0.0, 3.613, -3.194], [2.555, 3.613, -3.194], [-2.555, 2.71, -1.916], [0.0, 6.323, -1.916], [0.0, 2.71, -1.916], [2.555, 2.71, -1.916], [-1.278, 5.42, -1.916], [1.278, 1.807, -1.916], [1.278, 5.42, -1.916], [-1.278, 1.807, -1.916], [-1.278, 4.517, -0.639], [1.278, 0.903, -0.639], [1.278, 4.517, -0.639], [-1.278, 0.903, -0.639], [-5.11, 3.613, -0.639], [2.555, 3.613, -0.639], [-2.555, 3.613, -0.639], [0.0, 3.613, -0.639], [0.0, 6.323, 0.639], [2.555, 2.71, 0.639], [-2.555, 2.71, 0.639], [0.0, 2.71, 0.639], [1.278, 1.807, 0.639], [-1.278, 1.807, 0.639], [-1.278, 5.42, 0.639], [1.278, 5.42, 0.639], [1.278, 0.903, 1.916], [-1.278, 0.903, 1.916], [-1.278, 4.517, 1.916], [1.278, 4.517, 1.916], [2.555, 3.613, 1.916], [0.0, 3.613, 1.916], [-5.11, 3.613, 1.916], [-2.555, 3.613, 1.916], [2.555, 2.71, 3.194], [0.0, 2.71, 3.194], [0.0, 6.323, 3.194], [-2.555, 2.71, 3.194], [-1.278, 1.807, 3.194], [1.278, 5.42, 3.194], [1.278, 1.807, 3.194], [-1.278, 5.42, 3.194], [2.555, 3.617, 4.464], [-0.002, 3.616, 4.465], [-2.557, 3.614, 4.471], [0.0, 0.002, 4.466], [-1.28, 4.52, 4.474], [1.276, 0.909, 4.475], [1.276, 4.52, 4.472], [-1.277, 0.908, 4.474], [1.281, 1.809, 5.755], [-1.278, 5.422, 5.753], [1.279, 5.431, 5.745], [-1.278, 1.821, 5.746], [2.556, 2.718, 5.745], [-2.556, 2.721, 5.754], [0.005, 2.72, 5.752], [-0.003, 6.332, 5.753], [-2.555, 3.628, 7.036], [2.554, 3.627, 6.996], [-0.002, 0.023, 7.01], [0.004, 3.634, 7.014], [1.272, 0.916, 7.03], [1.283, 4.534, 7.02], [-1.27, 4.527, 7.03], [-1.283, 0.921, 7.02], [1.268, 1.813, 8.35], [-1.291, 1.846, 8.328], [-1.268, 5.426, 8.352], [1.296, 5.46, 8.33], [2.554, 2.687, 8.307], [-2.552, 2.712, 8.307], [0.01, 6.342, 8.334], [-0.008, 2.731, 8.341], [2.55, 3.781, 9.291], [-2.549, 3.627, 9.588], [0.007, 0.214, 9.378], [-0.01, 3.84, 9.388], [-3.838, 4.504, 9.573], [-1.275, 4.514, 9.582], [3.807, 4.474, 9.574], [1.304, 4.482, 9.577], [-2.703, 4.842, 11.73], [2.671, 4.995, 11.701], [-3.797, 2.996, 11.941], [3.68, 3.016, 11.898], [1.4, 3.18, 11.907], [-1.363, 3.193, 11.967], [-0.028, 1.297, 12.145], [-0.046, 6.801, 13.544], [0.011, 3.018, 13.547], [1.238, 4.919, 13.617], [-1.264, 4.908, 13.63], [-1.399, 1.31, 13.692], [1.356, 1.278, 13.702], [-2.584, 4.904, 15.472], [2.551, 4.917, 15.47], [1.274, 3.131, 15.386], [-3.862, 3.074, 15.383], [3.801, 3.079, 15.389], [-1.28, 3.135, 15.38], [-0.015, 3.093, 17.207], [-0.018, 6.731, 17.213], [-1.251, 4.909, 17.197], [-1.259, 1.301, 17.227], [1.22, 4.914, 17.196], [1.226, 1.296, 17.229], [-2.566, 4.914, 18.96], [2.535, 4.91, 18.958], [1.248, 3.092, 19.033], [-3.855, 3.119, 19.036], [3.83, 3.119, 19.035], [-1.284, 3.092, 19.034]]}}, {"contact_face": "(100)", "contact_strains_percent": [0.2, -5.5], "area_angstrom2": 36.9, "formula": "H32B60Er15N60", "electron_barrier_eV": 3.79, "hole_barrier_eV": 1.99, "interface_energy_J_per_m2": 2.29, "k_mesh": [6, 4, 1], "largest_force_eV_per_angstrom": 0.247, "relaxation_settled": true, "thickest_mixed_layer_angstrom": 0.0, "contact_atoms": 47, "contact_atoms_over_3.6_angstrom_from_the_semiconductors": 25, "structure_from_the_learned_potential": {"lattice_angstrom": [[-5.11, 0.0, 0.0], [-2.555, -7.227, 0.0], [0.007, 1.446, 33.021]], "species": ["H", "H", "H", "H", "H", "H", "Er", "Er", "Er", "H", "H", "H", "H", "N", "N", "N", "B", "B", "B", "B", "N", "B", "B", "B", "N", "N", "N", "N", "B", "N", "B", "B", "N", "B", "B", "N", "N", "B", "B", "B", "N", "N", "N", "B", "N", "N", "N", "N", "N", "B", "B", "B", "B", "N", "N", "N", "N", "B", "B", "B", "B", "N", "N", "N", "N", "B", "B", "B", "B", "N", "N", "N", "N", "B", "B", "B", "B", "N", "N", "N", "N", "B", "B", "B", "B", "N", "N", "N", "N", "B", "B", "B", "B", "N", "N", "N", "B", "N", "B", "B", "B", "N", "N", "N", "N", "B", "B", "B", "B", "N", "B", "N", "B", "B", "B", "N", "N", "N", "N", "B", "N", "N", "B", "B", "B", "B", "B", "N", "B", "B", "N", "N", "N", "H", "H", "H", "H", "Er", "Er", "Er", "H", "H", "H", "H", "H", "H", "Er", "Er", "Er", "H", "H", "H", "H", "H", "H", "Er", "Er", "Er", "H", "H", "H", "H", "H", "H", "Er", "Er", "Er"], "cartesian_positions_angstrom": [[-5.123, -1.864, -11.851], [-2.548, -1.863, -11.85], [-5.116, -6.69, -11.807], [-2.554, -6.691, -11.807], [-5.127, -4.295, -11.768], [-2.544, -4.294, -11.769], [-3.836, -3.012, -10.51], [-1.278, -0.679, -10.502], [-6.39, -5.562, -10.446], [-5.09, -4.265, -9.32], [-2.581, -4.269, -9.32], [-4.801, -0.713, -9.263], [-2.865, -0.709, -9.26], [-3.827, -6.402, -8.351], [-1.279, -2.678, -8.296], [-3.834, -2.73, -8.255], [-2.536, -3.53, -8.22], [-5.13, -3.527, -8.218], [-5.136, -7.161, -8.228], [-2.521, -7.168, -8.228], [-6.387, -6.299, -8.24], [-3.829, -5.434, -7.077], [-1.277, -1.793, -7.038], [-3.831, -1.803, -7.027], [-2.553, -4.531, -7.026], [-5.108, -4.53, -7.026], [-2.565, -0.905, -7.008], [-5.101, -0.91, -7.007], [-6.385, -5.411, -7.014], [-3.834, -6.323, -5.76], [-2.554, -3.62, -5.734], [-5.106, -3.618, -5.735], [-1.276, -2.709, -5.739], [-2.554, -7.22, -5.733], [-5.111, -7.219, -5.731], [-3.832, -2.711, -5.739], [-6.388, -6.312, -5.726], [-3.833, -5.425, -4.474], [-1.279, -1.805, -4.462], [-3.83, -1.805, -4.464], [-2.559, -4.522, -4.461], [-5.107, -4.52, -4.464], [-5.114, -0.903, -4.465], [-6.386, -5.418, -4.455], [-2.553, -0.9, -4.465], [-6.387, -6.323, -3.194], [-3.832, -6.323, -3.194], [-3.832, -2.71, -3.194], [-1.278, -2.71, -3.194], [-5.11, -3.613, -3.194], [-2.555, -3.613, -3.194], [-2.555, 0.0, -3.194], [0.0, 0.0, -3.194], [-5.11, -4.517, -1.916], [-2.555, -4.517, -1.916], [-2.555, -0.903, -1.916], [-5.11, -0.903, -1.916], [-3.832, -1.807, -1.916], [-1.278, -1.807, -1.916], [-3.832, -5.42, -1.916], [-6.387, -5.42, -1.916], [-3.832, -2.71, -0.639], [-1.278, -2.71, -0.639], [-3.832, -6.323, -0.639], [-6.387, -6.323, -0.639], [-2.555, 0.0, -0.639], [0.0, 0.0, -0.639], [-2.555, -3.613, -0.639], [-5.11, -3.613, -0.639], [-2.555, -0.903, 0.639], [-5.11, -0.903, 0.639], [-2.555, -4.517, 0.639], [-5.11, -4.517, 0.639], [-3.832, -5.42, 0.639], [-6.387, -5.42, 0.639], [-1.278, -1.807, 0.639], [-3.832, -1.807, 0.639], [-3.832, -6.323, 1.916], [-6.387, -6.323, 1.916], [-1.278, -2.71, 1.916], [-3.832, -2.71, 1.916], [-2.555, -3.613, 1.916], [-5.11, -3.613, 1.916], [0.0, 0.0, 1.916], [-2.555, 0.0, 1.916], [-2.555, -4.517, 3.194], [-5.11, -4.517, 3.194], [-5.11, -0.903, 3.194], [-2.555, -0.903, 3.194], [-1.278, -1.807, 3.194], [-3.832, -1.807, 3.194], [-6.387, -5.42, 3.194], [-3.832, -5.42, 3.194], [-3.831, -6.318, 4.465], [-3.83, -2.703, 4.463], [-6.385, -6.317, 4.465], [-5.109, -7.222, 4.464], [-1.277, -2.707, 4.472], [-5.106, -3.61, 4.468], [-2.55, -7.222, 4.468], [-2.554, -3.612, 4.47], [-2.55, -0.901, 5.741], [-2.55, -4.518, 5.742], [-5.105, -4.514, 5.741], [-5.106, -0.905, 5.745], [-3.827, -5.414, 5.736], [-3.825, -1.802, 5.735], [-6.38, -5.413, 5.737], [-1.274, -1.801, 5.749], [-3.826, -6.326, 6.995], [-2.549, -3.611, 7.007], [-3.825, -2.702, 7.007], [-5.101, -3.609, 7.008], [-5.101, -7.224, 7.006], [-2.55, -7.224, 7.008], [-6.382, -6.322, 7.013], [-1.272, -2.709, 7.032], [-2.556, -4.513, 8.276], [-5.096, -4.518, 8.276], [-3.823, -5.408, 8.274], [-5.103, -0.912, 8.294], [-2.555, -0.91, 8.294], [-3.827, -1.794, 8.297], [-6.382, -5.401, 8.308], [-1.274, -1.809, 8.357], [-2.535, -7.131, 9.481], [-5.119, -7.126, 9.477], [-3.826, -6.327, 9.49], [-2.581, -3.555, 9.504], [-5.07, -3.559, 9.505], [-3.828, -2.68, 9.538], [-6.384, -6.29, 9.564], [-1.269, -2.79, 9.633], [-4.852, -4.374, 10.525], [-2.815, -4.366, 10.526], [-2.446, -0.592, 10.594], [-5.222, -0.601, 10.597], [-3.827, -1.697, 11.738], [-3.826, -6.387, 11.742], [-6.386, -4.036, 11.812], [-5.1, -0.432, 13.034], [-2.556, -0.427, 13.033], [-5.098, -2.82, 13.1], [-2.565, -2.821, 13.102], [-5.104, -5.24, 13.106], [-2.556, -5.237, 13.105], [-3.831, -4.031, 14.487], [-1.276, -1.621, 14.454], [-6.386, -6.456, 14.451], [-5.116, -2.827, 15.8], [-5.107, -0.424, 15.789], [-2.555, -0.424, 15.788], [-5.116, -5.246, 15.795], [-2.545, -5.246, 15.793], [-2.546, -2.828, 15.801], [-6.385, -4.039, 17.154], [-3.83, -1.629, 17.149], [-3.83, -6.447, 17.143], [-2.555, -2.837, 18.507], [-2.546, -0.428, 18.498], [-5.114, -0.427, 18.498], [-2.562, -5.239, 18.502], [-5.098, -5.238, 18.501], [-5.105, -2.838, 18.508], [-3.828, -4.034, 19.851], [-1.274, -1.642, 19.837], [-6.383, -6.443, 19.81]]}, "structure_relaxed_in_r2scan": {"lattice_angstrom": [[-5.11, 0.0, 0.0], [-2.555, -7.227, 0.0], [0.003, 1.517, 32.561]], "species": ["H", "H", "H", "H", "H", "H", "Er", "Er", "Er", "H", "H", "H", "H", "N", "N", "N", "B", "B", "B", "B", "N", "B", "B", "B", "N", "N", "N", "N", "B", "N", "B", "B", "N", "B", "B", "N", "N", "B", "B", "B", "N", "N", "N", "B", "N", "N", "N", "N", "N", "B", "B", "B", "B", "N", "N", "N", "N", "B", "B", "B", "B", "N", "N", "N", "N", "B", "B", "B", "B", "N", "N", "N", "N", "B", "B", "B", "B", "N", "N", "N", "N", "B", "B", "B", "B", "N", "N", "N", "N", "B", "B", "B", "B", "N", "N", "N", "B", "N", "B", "B", "B", "N", "N", "N", "N", "B", "B", "B", "B", "N", "B", "N", "B", "B", "B", "N", "N", "N", "N", "B", "N", "N", "B", "B", "B", "B", "B", "N", "B", "B", "N", "N", "N", "H", "H", "H", "H", "Er", "Er", "Er", "H", "H", "H", "H", "H", "H", "Er", "Er", "Er", "H", "H", "H", "H", "H", "H", "Er", "Er", "Er", "H", "H", "H", "H", "H", "H", "Er", "Er", "Er"], "cartesian_positions_angstrom": [[-5.112, -1.75, -11.699], [-2.554, -1.752, -11.702], [-5.108, -6.601, -11.638], [-2.559, -6.599, -11.641], [-5.11, -4.192, -11.658], [-2.557, -4.192, -11.655], [-3.832, -2.939, -10.456], [-1.278, -0.604, -10.419], [-6.389, -5.392, -10.376], [-5.024, -4.254, -9.291], [-2.642, -4.255, -9.291], [-4.792, -0.708, -9.251], [-2.874, -0.708, -9.252], [-3.835, -6.416, -8.391], [-1.277, -2.678, -8.31], [-3.832, -2.719, -8.246], [-2.541, -3.522, -8.214], [-5.123, -3.522, -8.214], [-5.152, -7.169, -8.222], [-2.515, -7.164, -8.225], [-6.387, -6.288, -8.254], [-3.833, -5.42, -7.08], [-1.276, -1.787, -7.052], [-3.834, -1.792, -7.023], [-2.557, -4.519, -7.032], [-5.109, -4.519, -7.031], [-2.564, -0.903, -7.012], [-5.101, -0.9, -7.017], [-6.388, -5.401, -7.018], [-3.833, -6.321, -5.771], [-2.56, -3.607, -5.739], [-5.107, -3.609, -5.736], [-1.278, -2.708, -5.752], [-2.554, -7.22, -5.742], [-5.113, -7.217, -5.741], [-3.834, -2.705, -5.739], [-6.39, -6.313, -5.729], [-3.831, -5.42, -4.48], [-1.28, -1.805, -4.472], [-3.834, -1.804, -4.467], [-2.558, -4.516, -4.471], [-5.106, -4.518, -4.469], [-5.113, -0.9, -4.47], [-6.388, -5.414, -4.462], [-2.556, -0.9, -4.471], [-6.387, -6.323, -3.194], [-3.832, -6.323, -3.194], [-3.832, -2.71, -3.194], [-1.278, -2.71, -3.194], [-5.11, -3.613, -3.194], [-2.555, -3.613, -3.194], [-2.555, 0.0, -3.194], [0.0, 0.0, -3.194], [-5.11, -4.517, -1.916], [-2.555, -4.517, -1.916], [-2.555, -0.903, -1.916], [-5.11, -0.903, -1.916], [-3.832, -1.807, -1.916], [-1.278, -1.807, -1.916], [-3.832, -5.42, -1.916], [-6.387, -5.42, -1.916], [-3.832, -2.71, -0.639], [-1.278, -2.71, -0.639], [-3.832, -6.323, -0.639], [-6.387, -6.323, -0.639], [-2.555, 0.0, -0.639], [0.0, 0.0, -0.639], [-2.555, -3.613, -0.639], [-5.11, -3.613, -0.639], [-2.555, -0.903, 0.639], [-5.11, -0.903, 0.639], [-2.555, -4.517, 0.639], [-5.11, -4.517, 0.639], [-3.832, -5.42, 0.639], [-6.387, -5.42, 0.639], [-1.278, -1.807, 0.639], [-3.832, -1.807, 0.639], [-3.832, -6.323, 1.916], [-6.387, -6.323, 1.916], [-1.278, -2.71, 1.916], [-3.832, -2.71, 1.916], [-2.555, -3.613, 1.916], [-5.11, -3.613, 1.916], [0.0, 0.0, 1.916], [-2.555, 0.0, 1.916], [-2.555, -4.517, 3.194], [-5.11, -4.517, 3.194], [-5.11, -0.903, 3.194], [-2.555, -0.903, 3.194], [-1.278, -1.807, 3.194], [-3.832, -1.807, 3.194], [-6.387, -5.42, 3.194], [-3.832, -5.42, 3.194], [-3.832, -6.318, 4.468], [-3.829, -2.706, 4.47], [-6.388, -6.318, 4.476], [-5.11, -7.222, 4.466], [-1.275, -2.71, 4.473], [-5.106, -3.61, 4.469], [-2.555, -7.223, 4.467], [-2.553, -3.611, 4.469], [-2.552, -0.898, 5.746], [-2.556, -4.512, 5.744], [-5.106, -4.51, 5.745], [-5.11, -0.898, 5.749], [-3.832, -5.418, 5.741], [-3.831, -1.8, 5.746], [-6.385, -5.409, 5.751], [-1.276, -1.8, 5.75], [-3.831, -6.321, 7.005], [-2.556, -3.603, 7.016], [-3.831, -2.697, 7.022], [-5.106, -3.604, 7.018], [-5.107, -7.224, 7.017], [-2.555, -7.224, 7.02], [-6.386, -6.32, 7.027], [-1.276, -2.709, 7.033], [-2.56, -4.51, 8.287], [-5.103, -4.51, 8.29], [-3.832, -5.395, 8.278], [-5.114, -0.92, 8.313], [-2.55, -0.918, 8.312], [-3.832, -1.801, 8.326], [-6.387, -5.404, 8.332], [-1.278, -1.818, 8.352], [-2.557, -7.139, 9.484], [-5.106, -7.139, 9.483], [-3.832, -6.318, 9.472], [-2.592, -3.568, 9.512], [-5.071, -3.566, 9.513], [-3.831, -2.691, 9.586], [-6.386, -6.331, 9.579], [-1.277, -2.8, 9.664], [-4.859, -4.368, 10.542], [-2.805, -4.367, 10.544], [-2.334, -0.587, 10.581], [-5.33, -0.588, 10.582], [-3.831, -1.456, 11.656], [-3.83, -6.209, 11.654], [-6.385, -3.899, 11.785], [-5.115, -0.248, 12.924], [-2.545, -0.246, 12.925], [-5.099, -2.643, 12.939], [-2.562, -2.644, 12.937], [-5.086, -5.063, 12.99], [-2.573, -5.064, 12.992], [-3.83, -3.838, 14.347], [-1.275, -1.454, 14.321], [-6.385, -6.286, 14.306], [-5.111, -2.648, 15.628], [-5.112, -0.252, 15.624], [-2.547, -0.25, 15.61], [-5.104, -5.073, 15.622], [-2.556, -5.076, 15.608], [-2.548, -2.647, 15.641], [-6.385, -3.864, 16.919], [-3.83, -1.456, 16.936], [-3.83, -6.273, 16.916], [-2.553, -2.667, 18.22], [-2.548, -0.254, 18.228], [-5.112, -0.252, 18.215], [-2.557, -5.065, 18.222], [-5.102, -5.066, 18.208], [-5.106, -2.666, 18.234], [-3.83, -3.876, 19.532], [-1.274, -1.463, 19.532], [-6.385, -6.263, 19.489]]}}, {"contact_face": "(110)", "contact_strains_percent": [0.2, 0.2], "area_angstrom2": 55.4, "formula": "H46B90Er21N90", "electron_barrier_eV": 2.41, "hole_barrier_eV": 3.38, "interface_energy_J_per_m2": 3.15, "rough_electron_barriers_at_the_semiconductors_upper_and_lower_faces_from_the_field_in_its_middle_eV": [2.62, 2.2], "k_mesh": [4, 4, 1], "largest_force_eV_per_angstrom": 0.143, "relaxation_settled": true, "thickest_mixed_layer_angstrom": 0.0, "contact_atoms": 67, "contact_atoms_over_3.6_angstrom_from_the_semiconductors": 45, "structure_from_the_learned_potential": {"lattice_angstrom": [[5.11, 3.613, 0.0], [-5.11, 7.227, 0.0], [-1.339, 5.253, 33.863]], "species": ["H", "H", "H", "Er", "H", "Er", "H", "H", "Er", "H", "H", "H", "H", "H", "H", "H", "Er", "Er", "Er", "H", "N", "N", "N", "N", "N", "B", "N", "B", "B", "B", "B", "B", "N", "B", "N", "B", "N", "N", "B", "N", "N", "B", "B", "B", "N", "N", "N", "N", "B", "N", "N", "B", "B", "B", "B", "B", "B", "B", "N", "N", "N", "N", "B", "N", "B", "B", "B", "N", "N", "N", "N", "B", "N", "N", "B", "N", "B", "B", "B", "B", "N", "N", "N", "N", "N", "N", "B", "B", "B", "B", "B", "B", "N", "N", "N", "N", "N", "N", "B", "B", "B", "B", "B", "B", "N", "N", "N", "N", "N", "N", "B", "B", "B", "B", "B", "B", "N", "N", "N", "N", "N", "N", "B", "B", "B", "B", "B", "B", "N", "N", "N", "N", "N", "N", "B", "B", "B", "B", "B", "B", "N", "N", "N", "N", "N", "N", "B", "B", "B", "B", "B", "B", "B", "N", "N", "B", "N", "N", "B", "N", "B", "B", "B", "N", "B", "B", "B", "N", "N", "B", "B", "N", "N", "N", "B", "N", "B", "N", "N", "N", "N", "B", "B", "B", "B", "N", "B", "N", "B", "B", "B", "B", "B", "N", "N", "N", "N", "N", "B", "N", "H", "H", "Er", "Er", "Er", "H", "H", "H", "H", "H", "H", "H", "H", "H", "H", "H", "Er", "H", "Er", "Er", "Er", "Er", "Er", "H", "H", "H", "H", "H", "H", "Er", "Er", "Er", "H", "H", "H", "H", "H", "H", "Er", "Er", "Er", "H", "H", "H", "H", "H", "H"], "cartesian_positions_angstrom": [[0.509, 6.226, -13.908], [-0.43, 3.604, -13.934], [3.023, 2.468, -13.802], [5.169, 3.084, -13.807], [-2.921, 7.338, -13.8], [1.702, 4.317, -13.844], [1.327, 8.474, -13.817], [3.889, 4.91, -13.842], [-1.621, 5.477, -13.794], [0.065, 4.934, -12.32], [0.504, 0.786, -12.089], [-0.362, 8.947, -12.13], [2.323, 5.612, -12.294], [1.341, 2.993, -12.228], [-1.258, 6.837, -12.181], [-2.262, 4.275, -12.107], [2.61, 1.322, -11.964], [0.841, 7.057, -11.848], [-0.776, 2.668, -11.889], [3.818, 4.651, -10.562], [0.003, 6.254, -9.62], [2.569, 2.563, -9.627], [0.013, 2.637, -9.592], [2.522, 6.274, -9.621], [0.002, 9.843, -9.556], [3.818, 5.386, -9.555], [-2.56, 6.271, -9.599], [1.283, 5.571, -9.34], [-1.29, 5.596, -9.352], [-1.254, 9.177, -9.306], [1.275, 1.947, -9.33], [-3.835, 5.597, -9.318], [1.283, 4.464, -8.352], [-0.012, 3.591, -8.344], [-1.288, 4.484, -8.36], [-2.553, 3.585, -8.338], [3.828, 4.468, -8.306], [-3.841, 8.086, -8.312], [2.568, 3.594, -8.309], [1.288, 8.092, -8.321], [-1.272, 8.08, -8.307], [-2.558, 7.213, -8.292], [5.1, 3.59, -8.294], [0.008, 7.224, -8.285], [-0.004, 2.703, -7.044], [2.553, 6.309, -7.039], [2.548, 2.693, -7.031], [0.006, 6.31, -7.029], [-1.28, 1.795, -7.018], [-2.56, 6.309, -7.021], [0.003, 9.929, -7.006], [1.283, 5.412, -6.997], [-1.278, 5.419, -6.997], [-1.274, 9.036, -6.974], [1.267, 1.805, -6.984], [-3.836, 5.414, -6.976], [-2.55, 3.605, -5.746], [0.0, 3.609, -5.752], [1.282, 4.511, -5.755], [3.829, 4.519, -5.748], [-1.277, 4.514, -5.757], [-1.284, 8.124, -5.742], [2.56, 3.612, -5.738], [1.275, 0.9, -5.743], [-0.006, 0.003, -5.725], [-0.002, 7.225, -5.732], [-2.56, 7.224, -5.731], [1.279, 8.117, -5.743], [2.553, 6.319, -4.476], [0.002, 2.711, -4.479], [0.002, 6.317, -4.476], [-1.276, 1.81, -4.464], [-0.001, 9.93, -4.468], [-2.556, 6.316, -4.474], [1.274, 1.805, -4.459], [2.551, 2.704, -4.475], [1.28, 5.418, -4.463], [-1.278, 9.034, -4.457], [-1.276, 5.42, -4.461], [-3.833, 5.418, -4.458], [1.278, 8.13, -3.194], [1.278, 0.903, -3.194], [3.832, 4.517, -3.194], [-1.278, 4.517, -3.194], [-1.278, 8.13, -3.194], [1.278, 4.517, -3.194], [-2.555, 7.227, -3.194], [2.555, 3.613, -3.194], [0.0, 3.613, -3.194], [0.0, 7.227, -3.194], [-5.11, 7.227, -3.194], [-2.555, 3.613, -3.194], [-2.555, 6.323, -1.916], [2.555, 2.71, -1.916], [0.0, 2.71, -1.916], [0.0, 6.323, -1.916], [0.0, 9.936, -1.916], [2.555, 6.323, -1.916], [-1.278, 9.033, -1.916], [-1.278, 1.807, -1.916], [1.278, 5.42, -1.916], [-3.832, 5.42, -1.916], [1.278, 1.807, -1.916], [-1.278, 5.42, -1.916], [-1.278, 8.13, -0.639], [3.832, 4.517, -0.639], [1.278, 4.517, -0.639], [1.278, 8.13, -0.639], [1.278, 0.903, -0.639], [-1.278, 4.517, -0.639], [-5.11, 7.227, -0.639], [0.0, 3.613, -0.639], [-2.555, 3.613, -0.639], [-2.555, 7.227, -0.639], [2.555, 3.613, -0.639], [0.0, 7.227, -0.639], [0.0, 9.936, 0.639], [0.0, 2.71, 0.639], [2.555, 6.323, 0.639], [-2.555, 6.323, 0.639], [2.555, 2.71, 0.639], [0.0, 6.323, 0.639], [1.278, 1.807, 0.639], [1.278, 5.42, 0.639], [-1.278, 5.42, 0.639], [-1.278, 9.033, 0.639], [-1.278, 1.807, 0.639], [-3.832, 5.42, 0.639], [1.278, 0.903, 1.916], [1.278, 4.517, 1.916], [-1.278, 4.517, 1.916], [-1.278, 8.13, 1.916], [3.832, 4.517, 1.916], [1.278, 8.13, 1.916], [2.555, 3.613, 1.916], [-2.555, 3.613, 1.916], [0.0, 7.227, 1.916], [-5.11, 7.227, 1.916], [0.0, 3.613, 1.916], [-2.555, 7.227, 1.916], [2.555, 2.71, 3.194], [2.555, 6.323, 3.194], [0.0, 6.323, 3.194], [0.0, 9.936, 3.194], [0.0, 2.71, 3.194], [-2.555, 6.323, 3.194], [-1.278, 1.807, 3.194], [-1.278, 5.42, 3.194], [-3.832, 5.42, 3.194], [1.278, 1.807, 3.194], [1.278, 5.42, 3.194], [-1.278, 9.033, 3.194], [2.549, 3.612, 4.456], [-1.274, 8.118, 4.469], [1.275, 0.9, 4.473], [0.0, 3.613, 4.47], [3.828, 4.507, 4.469], [1.275, 8.126, 4.479], [0.003, -0.006, 4.465], [1.275, 4.512, 4.473], [0.006, 7.22, 4.47], [-2.554, 7.223, 4.465], [-2.56, 3.616, 4.47], [-1.275, 4.511, 4.482], [-1.268, 9.035, 5.708], [1.277, 1.807, 5.714], [3.816, 5.419, 5.708], [2.553, 2.707, 5.739], [0.005, 9.934, 5.74], [-1.273, 5.431, 5.728], [1.275, 5.412, 5.741], [-0.015, 2.698, 5.758], [0.007, 6.32, 5.757], [-2.548, 6.326, 5.757], [-3.824, 5.412, 5.754], [2.55, 6.324, 5.756], [2.537, 3.604, 7.019], [1.26, 4.467, 7.027], [3.815, 4.476, 7.025], [-3.829, 8.095, 7.029], [-1.259, 8.118, 7.028], [-5.107, 7.205, 7.041], [-2.541, 7.229, 7.039], [-0.011, 3.621, 7.031], [0.034, 7.242, 7.047], [1.299, 8.125, 7.053], [-2.566, 3.615, 7.066], [-1.28, 4.506, 7.093], [-1.305, 1.944, 8.028], [1.284, 1.944, 8.041], [-1.264, 9.239, 8.035], [-1.268, 5.645, 8.089], [1.26, 5.39, 8.264], [-0.016, 9.92, 8.283], [2.542, 2.611, 8.3], [0.008, 6.309, 8.309], [2.558, 6.241, 8.315], [-0.012, 2.576, 8.336], [-3.833, 5.482, 8.327], [-2.527, 6.345, 8.346], [1.193, 4.701, 9.305], [1.308, 8.411, 9.358], [1.288, 6.579, 10.477], [-2.174, 7.597, 10.556], [-0.389, 1.798, 10.707], [-4.265, 7.201, 10.841], [-1.684, 3.528, 10.87], [-0.842, 5.956, 10.89], [1.722, 2.168, 10.913], [-0.156, 8.212, 10.916], [2.662, 4.854, 10.932], [-2.565, 6.568, 12.48], [-1.732, 8.893, 12.517], [1.687, 7.723, 12.519], [0.87, 5.361, 12.532], [4.285, 4.164, 12.545], [0.398, 9.529, 12.545], [0.004, 2.912, 12.547], [2.153, 3.525, 12.556], [-1.275, 4.738, 12.597], [-0.424, 1.716, 14.447], [-2.144, 7.74, 14.425], [1.276, 6.534, 14.429], [2.552, 4.722, 14.422], [-4.273, 7.12, 14.408], [-0.859, 5.938, 14.438], [-1.707, 3.529, 14.442], [1.704, 2.336, 14.422], [-0.011, 8.344, 14.412], [2.126, 3.528, 16.292], [0.412, 9.539, 16.278], [-1.287, 4.73, 16.3], [-0.005, 2.925, 16.285], [-1.721, 8.927, 16.278], [1.687, 7.723, 16.295], [0.85, 5.349, 16.296], [4.256, 4.143, 16.291], [-2.569, 6.539, 16.273], [-0.432, 1.742, 18.124], [-2.149, 7.72, 18.117], [1.266, 6.531, 18.145], [2.539, 4.72, 18.175], [-4.283, 7.135, 18.145], [-0.865, 5.913, 18.177], [-1.718, 3.548, 18.179], [1.699, 2.336, 18.162], [-0.011, 8.347, 18.148]]}, "structure_relaxed_in_r2scan": {"lattice_angstrom": [[5.11, 3.613, 0.0], [-5.11, 7.227, 0.0], [-1.414, 5.334, 33.348]], "species": ["H", "H", "H", "Er", "H", "Er", "H", "H", "Er", "H", "H", "H", "H", "H", "H", "H", "Er", "Er", "Er", "H", "N", "N", "N", "N", "N", "B", "N", "B", "B", "B", "B", "B", "N", "B", "N", "B", "N", "N", "B", "N", "N", "B", "B", "B", "N", "N", "N", "N", "B", "N", "N", "B", "B", "B", "B", "B", "B", "B", "N", "N", "N", "N", "B", "N", "B", "B", "B", "N", "N", "N", "N", "B", "N", "N", "B", "N", "B", "B", "B", "B", "N", "N", "N", "N", "N", "N", "B", "B", "B", "B", "B", "B", "N", "N", "N", "N", "N", "N", "B", "B", "B", "B", "B", "B", "N", "N", "N", "N", "N", "N", "B", "B", "B", "B", "B", "B", "N", "N", "N", "N", "N", "N", "B", "B", "B", "B", "B", "B", "N", "N", "N", "N", "N", "N", "B", "B", "B", "B", "B", "B", "N", "N", "N", "N", "N", "N", "B", "B", "B", "B", "B", "B", "B", "N", "N", "B", "N", "N", "B", "N", "B", "B", "B", "N", "B", "B", "B", "N", "N", "B", "B", "N", "N", "N", "B", "N", "B", "N", "N", "N", "N", "B", "B", "B", "B", "N", "B", "N", "B", "B", "B", "B", "B", "N", "N", "N", "N", "N", "B", "N", "H", "H", "Er", "Er", "Er", "H", "H", "H", "H", "H", "H", "H", "H", "H", "H", "H", "Er", "H", "Er", "Er", "Er", "Er", "Er", "H", "H", "H", "H", "H", "H", "Er", "Er", "Er", "H", "H", "H", "H", "H", "H", "Er", "Er", "Er", "H", "H", "H", "H", "H", "H"], "cartesian_positions_angstrom": [[0.59, 6.113, -13.766], [-0.315, 3.594, -13.818], [3.124, 2.412, -13.616], [5.254, 3.01, -13.666], [-2.83, 7.213, -13.63], [1.802, 4.259, -13.688], [1.432, 8.404, -13.656], [3.98, 4.828, -13.669], [-1.527, 5.41, -13.658], [0.177, 4.847, -12.14], [0.574, 0.744, -11.956], [-0.276, 8.866, -11.984], [2.406, 5.575, -12.181], [1.446, 2.911, -12.133], [-1.164, 6.736, -12.069], [-2.142, 4.238, -11.948], [2.667, 1.209, -11.731], [0.908, 7.015, -11.787], [-0.612, 2.601, -11.855], [3.8, 4.693, -10.542], [0.01, 6.273, -9.598], [2.57, 2.592, -9.615], [-0.027, 2.691, -9.576], [2.505, 6.29, -9.589], [0.028, 9.906, -9.527], [3.805, 5.426, -9.543], [-2.547, 6.331, -9.591], [1.277, 5.577, -9.325], [-1.293, 5.625, -9.365], [-1.239, 9.16, -9.434], [1.262, 1.946, -9.443], [-3.833, 5.663, -9.326], [1.276, 4.481, -8.334], [-0.017, 3.605, -8.36], [-1.288, 4.519, -8.347], [-2.563, 3.62, -8.355], [3.82, 4.493, -8.304], [-3.839, 8.133, -8.303], [2.57, 3.583, -8.353], [1.284, 8.132, -8.326], [-1.263, 8.116, -8.294], [-2.554, 7.267, -8.312], [5.109, 3.629, -8.324], [0.002, 7.255, -8.313], [-0.009, 2.709, -7.035], [2.552, 6.323, -7.034], [2.554, 2.7, -7.031], [0.004, 6.321, -7.028], [-1.283, 1.795, -7.03], [-2.555, 6.329, -7.016], [0.001, 9.938, -7.001], [1.283, 5.417, -7.004], [-1.282, 5.429, -7.007], [-1.272, 9.035, -7.005], [1.272, 1.809, -7.016], [-3.836, 5.436, -6.992], [-2.555, 3.608, -5.755], [-0.003, 3.603, -5.76], [1.277, 4.509, -5.75], [3.83, 4.513, -5.744], [-1.278, 4.514, -5.753], [-1.277, 8.125, -5.737], [2.558, 3.606, -5.755], [1.275, 0.902, -5.74], [-0.002, -0.002, -5.741], [-0.001, 7.225, -5.743], [-2.557, 7.229, -5.741], [1.278, 8.126, -5.745], [2.555, 6.324, -4.473], [-0.002, 2.712, -4.472], [0.001, 6.321, -4.471], [-1.278, 1.805, -4.472], [-0.0, 9.936, -4.463], [-2.556, 6.323, -4.467], [1.275, 1.808, -4.469], [2.554, 2.709, -4.47], [1.279, 5.418, -4.469], [-1.278, 9.034, -4.465], [-1.279, 5.42, -4.468], [-3.833, 5.42, -4.464], [1.278, 8.13, -3.194], [1.278, 0.903, -3.194], [3.832, 4.517, -3.194], [-1.278, 4.517, -3.194], [-1.278, 8.13, -3.194], [1.278, 4.517, -3.194], [-2.555, 7.227, -3.194], [2.555, 3.613, -3.194], [0.0, 3.613, -3.194], [0.0, 7.227, -3.194], [-5.11, 7.227, -3.194], [-2.555, 3.613, -3.194], [-2.555, 6.323, -1.916], [2.555, 2.71, -1.916], [0.0, 2.71, -1.916], [0.0, 6.323, -1.916], [0.0, 9.936, -1.916], [2.555, 6.323, -1.916], [-1.278, 9.033, -1.916], [-1.278, 1.807, -1.916], [1.278, 5.42, -1.916], [-3.832, 5.42, -1.916], [1.278, 1.807, -1.916], [-1.278, 5.42, -1.916], [-1.278, 8.13, -0.639], [3.832, 4.517, -0.639], [1.278, 4.517, -0.639], [1.278, 8.13, -0.639], [1.278, 0.903, -0.639], [-1.278, 4.517, -0.639], [-5.11, 7.227, -0.639], [0.0, 3.613, -0.639], [-2.555, 3.613, -0.639], [-2.555, 7.227, -0.639], [2.555, 3.613, -0.639], [0.0, 7.227, -0.639], [0.0, 9.936, 0.639], [0.0, 2.71, 0.639], [2.555, 6.323, 0.639], [-2.555, 6.323, 0.639], [2.555, 2.71, 0.639], [0.0, 6.323, 0.639], [1.278, 1.807, 0.639], [1.278, 5.42, 0.639], [-1.278, 5.42, 0.639], [-1.278, 9.033, 0.639], [-1.278, 1.807, 0.639], [-3.832, 5.42, 0.639], [1.278, 0.903, 1.916], [1.278, 4.517, 1.916], [-1.278, 4.517, 1.916], [-1.278, 8.13, 1.916], [3.832, 4.517, 1.916], [1.278, 8.13, 1.916], [2.555, 3.613, 1.916], [-2.555, 3.613, 1.916], [0.0, 7.227, 1.916], [-5.11, 7.227, 1.916], [0.0, 3.613, 1.916], [-2.555, 7.227, 1.916], [2.555, 2.71, 3.194], [2.555, 6.323, 3.194], [0.0, 6.323, 3.194], [0.0, 9.936, 3.194], [0.0, 2.71, 3.194], [-2.555, 6.323, 3.194], [-1.278, 1.807, 3.194], [-1.278, 5.42, 3.194], [-3.832, 5.42, 3.194], [1.278, 1.807, 3.194], [1.278, 5.42, 3.194], [-1.278, 9.033, 3.194], [2.552, 3.614, 4.466], [-1.276, 8.129, 4.467], [1.277, 0.904, 4.467], [-0.001, 3.616, 4.474], [3.831, 4.517, 4.465], [1.279, 8.133, 4.473], [0.002, -0.002, 4.469], [1.276, 4.517, 4.468], [0.004, 7.228, 4.474], [-2.553, 7.226, 4.474], [-2.561, 3.615, 4.478], [-1.277, 4.518, 4.48], [-1.269, 9.044, 5.721], [1.278, 1.809, 5.729], [3.819, 5.425, 5.722], [2.553, 2.71, 5.73], [0.003, 9.943, 5.732], [-1.273, 5.437, 5.742], [1.272, 5.415, 5.749], [-0.011, 2.708, 5.754], [0.007, 6.328, 5.749], [-2.547, 6.329, 5.753], [-3.827, 5.422, 5.762], [2.55, 6.327, 5.75], [2.542, 3.61, 7.042], [1.261, 4.474, 7.023], [3.816, 4.499, 7.019], [-3.83, 8.112, 7.027], [-1.262, 8.135, 7.029], [-5.105, 7.223, 7.058], [-2.542, 7.245, 7.06], [-0.01, 3.619, 7.063], [0.028, 7.256, 7.066], [1.292, 8.141, 7.047], [-2.576, 3.628, 7.084], [-1.28, 4.517, 7.087], [-1.31, 1.962, 8.049], [1.287, 1.938, 8.099], [-1.258, 9.258, 8.048], [-1.268, 5.652, 8.109], [1.256, 5.406, 8.244], [-0.014, 9.938, 8.281], [2.554, 2.639, 8.281], [0.011, 6.318, 8.292], [2.54, 6.258, 8.301], [-0.018, 2.59, 8.351], [-3.83, 5.511, 8.323], [-2.519, 6.364, 8.34], [1.214, 4.729, 9.289], [1.335, 8.457, 9.359], [1.312, 6.594, 10.419], [-2.208, 7.611, 10.579], [-0.332, 1.804, 10.704], [-4.284, 7.204, 10.769], [-1.685, 3.546, 10.787], [-0.826, 5.943, 10.794], [1.74, 2.214, 10.794], [-0.149, 8.231, 10.8], [2.686, 4.858, 10.805], [-2.562, 6.517, 12.405], [-1.705, 8.922, 12.411], [1.705, 7.761, 12.396], [0.875, 5.348, 12.39], [4.273, 4.145, 12.443], [0.391, 9.545, 12.454], [0.028, 2.972, 12.452], [2.172, 3.538, 12.45], [-1.263, 4.745, 12.485], [-0.4, 1.729, 14.252], [-2.144, 7.75, 14.229], [1.294, 6.542, 14.248], [2.579, 4.759, 14.243], [-4.256, 7.132, 14.255], [-0.83, 5.963, 14.27], [-1.702, 3.523, 14.271], [1.716, 2.343, 14.259], [-0.008, 8.323, 14.243], [2.143, 3.55, 16.045], [0.432, 9.536, 16.038], [-1.27, 4.739, 16.08], [0.026, 2.943, 16.04], [-1.703, 8.941, 16.041], [1.711, 7.732, 16.062], [0.86, 5.354, 16.063], [4.276, 4.145, 16.049], [-2.561, 6.536, 16.03], [-0.412, 1.75, 17.831], [-2.121, 7.729, 17.82], [1.288, 6.542, 17.878], [2.578, 4.746, 17.873], [-4.251, 7.172, 17.842], [-0.835, 5.944, 17.895], [-1.702, 3.528, 17.895], [1.712, 2.311, 17.85], [-0.005, 8.335, 17.856]]}}], "notes_on_the_results": {"notes": ["the relaxation of cell 1 stopped before it had settled, so those values aren't a fully relaxed interface's", "the search could add or remove atoms at the chemical potentials given, as if from a reservoir, and the interface energy includes what that gained; had the two crystals been their only source, with pure elements left over, the same cells would give 3.16 J/m², or less if those elements reacted in turn"]}, "run_times": ["structure search with the learned potential PET-MAD, 3 runs (167 to 247 atoms): 690 to 1,410 s each on 16 vCPUs (Intel Xeon).", "r²SCAN relaxation in our DFT code, 3 runs (167 to 247 atoms): 215 to 628 s each on 16 vCPUs (Intel Xeon).", "r²SCAN single point in our DFT code (173 atoms): 288 s on 16 vCPUs (Intel Xeon).", "r²SCAN single point in our DFT code, 2 runs (167 to 247 atoms): 145 to 211 s each on 16 vCPUs (Intel Xeon)."]}